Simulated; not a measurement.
{"material": "amorphous Si₆₄C₃₆ at 2.368 g/cm³", "nominal_atomic_percent": {"C": 36.0, "Si": 64.0}, "how_its_cells_were_made": "Learned potentials (NEPs) cooled 6 melts of about 100 atoms (starting temperature 3000 to 3600 K) at 6.7 to 32 K/ps, at the stated density. Of several coolings of each, the amorphous one of lowest energy was annealed by the learned potential PET-MAD. The amorphous ones were 3 from the NEP fitted to PBEsol. VASP, in r²SCAN+rVV10 without spin, then relaxed each glass's atoms at 0 K. Springs hindered gas molecules from forming while it was hot. The density is an input. So fast a quench leaves far more dangling bonds than a real film has, and the composition may really crystallise or unmix.", "cells": 3, "density": {"method": "It's an input.", "g_per_cm3": 2.37}, "pressure": {"method": "The static pressure at that density, in r²SCAN+rVV10 by our DFT code.", "known_error": "It was within 1.5 GPa of VASP's in 19 films. It depends on the quench, and isn't a prediction of a deposited film's stress.", "gpa": -4.8}, "thermal_conductivity": {"method": "Calculated by the harmonic theory of Allen and Feldman, in r²SCAN+rVV10 without spin, by our plane-wave PAW DFT code. That relaxed each cell's atoms again at its volume, to 0.003 eV/Å, and found its force constants by perturbation theory, at 500 eV and the k-point (¼, ¼, ¼). They were interpolated to 4×4×4 wavevectors, with the long-ranged forces of the Born charges. Those forces are left out in cells 1 and 2, where the filled and empty levels at that k-point, which may be a defect's, lie within 0.5 eV, and the levels there are smeared by 0.05 eV. A mode's diffusivity sums its couplings to the others by the heat flux, and we gave that sum's delta function a Gaussian's standard deviation of 1.4 to 1.5 meV, which is four spacings of the lower half of the modes. The modes have Bose–Einstein statistics, and the structure is frozen at every temperature. Anharmonicity, the long free paths of sound waves, any electrons' heat and a film's interfaces are left out.", "known_error": "It failed its check, and can read far too low. For 17 films of silicon nitride, silicon and carbon at room temperature, it gave a median 0.7 of the measured value, and 0.4 to 1.0 for eight in ten. It told them apart no better than one constant does. Hydrogenated silicon came out at a third of the measured value, and a bulk diamond-like carbon at under a tenth. Three carbon films read 0.8 to 1.5 at room temperature, and 0.4 to 0.9 at 100 K.", "numerical_tests": "In tests on ten networks' cells, more k-points moved the value at 300 K by 1% or less, and the Born charges' forces by up to 3%. Twice the atoms raised silicon's by 11%. VASP's force constants, with our own sum, agreed within about 1% in one cell.", "cautions": ["Some of these results are doubtful; see the notes after them."], "at_300_k_w_per_m_k": 0.82, "its_standard_error_over_the_cells": 0.01, "by_cell_at_300_k_w_per_m_k": {"1": 0.801, "2": 0.814, "3": 0.844}, "thermal_diffusivity_at_300_k_mm2_per_s": 0.465, "by_temperature_w_per_m_k": {"100 K": 0.383, "150 K": 0.568, "200 K": 0.689, "250 K": 0.767, "300 K": 0.82, "400 K": 0.882, "500 K": 0.915, "600 K": 0.935}, "notes_on_the_results": {"cautions": ["In every cell, halving or doubling the Gaussian changes the value at 100 K by 15 to 18%."]}}, "minimum_thermal_conductivity": {"method": "Cahill and Pohl's formula, for comparison, with the speeds of sound from Voigt's averages of VASP's r²SCAN+rVV10 elastic constants. For those a learned potential proposed how the ions follow a strain.", "known_error": "For 17 films, the value at 300 K was a median 0.75 of the measured one, and 0.55 to 1.5 for eight in ten. It told them apart no better than one constant does.", "longitudinal_and_transverse_speeds_km_per_s": [8.47, 5.32], "at_300_k_w_per_m_k": 1.3, "at_high_temperature_w_per_m_k": 1.7}, "thermodynamics": {"method": "Our harmonic sums over the same r²SCAN+rVV10 modes of our DFT code, at constant volume.", "known_error": "They weren't checked against measurements. They leave out anharmonicity, expansion, the glass transition and the configurational entropy.", "heat_capacity_j_per_g_k": {"100 K": 0.212, "150 K": 0.384, "200 K": 0.533, "250 K": 0.652, "300 K": 0.744, "400 K": 0.869, "500 K": 0.944, "600 K": 0.991}, "vibrational_entropy_at_300_k_j_per_k_and_mole_of_atoms": 13.5, "zero_point_energy_mev_per_atom": 86.8}, "vibrations": {"method": "Our sums over the same harmonic r²SCAN+rVV10 modes and Allen–Feldman diffusivities of our DFT code, with the cells pooled. A participation ratio is 1 where all atoms share a mode's energy equally.", "known_error": "They weren't checked against measurements. In four cells of various glasses, VASP's wavenumbers agreed within about 5 cm⁻¹ (root mean square). So small a cell describes the lowest band poorly, and overstates a localised mode's participation ratio.", "columns": ["per cent of the modes", "their mean diffusivity in mm²/s", "per cent of the conductivity at 300 K", "their mean participation ratio at Γ", "per cent of the infrared intensity at Γ, by the Born charges of cell 3"], "by_wavenumber_per_cm": {"0 to 50": [0.1, 6.525, 2.0, null, 0.0], "50 to 100": [1.3, 2.444, 9.9, 0.06, 0.0], "100 to 150": [3.7, 0.987, 11.5, 0.28, 0.3], "150 to 200": [7.0, 0.644, 13.7, 0.34, 0.5], "200 to 250": [8.5, 0.589, 14.6, 0.4, 0.6], "250 to 300": [8.8, 0.549, 13.6, 0.45, 0.7], "300 to 350": [8.8, 0.521, 12.1, 0.44, 0.8], "350 to 400": [8.0, 0.433, 8.7, 0.41, 0.8], "400 to 450": [6.5, 0.35, 5.2, 0.38, 1.0], "450 to 500": [7.0, 0.264, 3.9, 0.33, 2.0], "500 to 550": [5.4, 0.154, 1.6, 0.26, 1.4], "550 to 600": [3.7, 0.058, 0.4, 0.13, 7.7], "600 to 650": [4.4, 0.055, 0.4, 0.1, 5.5], "650 to 700": [5.6, 0.08, 0.6, 0.14, 18.7], "700 to 750": [6.1, 0.088, 0.7, 0.14, 20.0], "750 to 800": [5.5, 0.094, 0.6, 0.14, 22.4], "800 to 850": [4.4, 0.079, 0.4, 0.11, 8.9], "850 to 900": [3.0, 0.042, 0.1, 0.07, 4.6], "900 to 950": [1.5, 0.024, 0.0, 0.05, 1.4], "950 to 1000": [0.6, 0.016, 0.0, 0.03, 0.0], "1000 to 1050": [0.2, 0.007, 0.0, 0.02, 2.7]}}, "notes_on_the_results": {"remarks": ["3 of the 6 melts ended with crystallites or stacked layers, and are left out.", "The cells that count have small voids, as 3% of their volume lies over 2.5 Å from any atom."]}, "run_times": ["r²SCAN+rVV10 relaxation, perturbation theory and Allen–Feldman sums in our DFT code, 2 runs (100 atoms): 588 s each on 16 vCPUs (AMD EPYC).", "r²SCAN+rVV10 relaxation, perturbation theory with a field and Allen–Feldman sums in our DFT code (100 atoms): 667 s on 16 vCPUs (AMD EPYC)."]}